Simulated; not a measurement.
{"formula": "Y4Si2O7S3", "space_group": "I4_1/amd", "property": "point defect", "of": {"defect": "interstitial H"}, "method": {"name": "r²SCAN supercell at one k-point, searched from several starting structures in PBEsol, corrected for its size, and set against HSE06's band edges", "program": "VASP 6.6.1, with our DFT code for the band edges and the permittivity, and pydefect 0.10.1 for the correction", "known_error": "Hydrogen's levels were 0.07 eV from measured ones on average in eight semiconductors, though in wide gaps it came out deep where a shallow state is also seen; formation energies were 0.5 eV off for Schottky and Frenkel pairs, nearly all in halides, and a like calculation of neutral oxygen vacancies was 0.8 eV off."}, "notes": ["Charges from +1 to −1 were calculated, in a supercell of 64 atoms whose images lie 10.7 Å apart. There, at one mean-value k-point, away from Γ, VASP relaxed twelve defect structures with PBEsol, and then, with r²SCAN, the best at each charge that the defect held. A relaxation stops, often at its first step in the second functional, once it is predicted to gain under 4 meV more in the first or 8 meV in the second, and that gain is counted. One that runs out of steps may have up to 50 meV left. The size correction (after Kumagai and Oba) uses a static permittivity of 16.4 to 19.5 by axis.", "Only its likeliest places were calculated, so a lower one may have been missed. Only the nearest neighbours are listed, so longer bonds may be left out. HSE06 often makes so wide a gap too narrow, by a few tenths of an eV or, in the widest, by over 2 eV, so levels may lie further from one edge or both than is given, and one just inside the true gap may be missed. The edges' error also passes into the formation energies of charged states, and of those with a shallow or localised carrier.", "The remaining notes are on the crystal's structure and ground state.", "The gap in r²SCAN is typically 20 to 30% too narrow, by our tests."], "structure": {"origin_choice": 2, "cell": {"a": 11.674, "c": 13.638}, "sites": [["Y", "16g", 0.1718, 0.4218, 0.875], ["Y", "16h", 0, 0.0136, 0.3409], ["Si", "16h", 0, 0.1249, 0.0961], ["O", "8e", 0, 0.25, 0.1482], ["O", "16h", 0, 0.0178, 0.1738], ["O", "32i", 0.1224, 0.1089, 0.0415], ["S", "4a", 0, 0.75, 0.125], ["S", "4b", 0, 0.25, 0.375], ["S", "16f", 0.3535, 0, 0]], "relaxed_in": "r²SCAN", "starting_structure": "a measured one from the Crystallography Open Database"}, "values": {"host_band_gap_eV": 3.53, "stable_charges": [1, -1], "transition_levels": [{"charges": "+1/-1", "above_valence_band_eV": 2.23, "below_conduction_band_eV": 1.3}], "formation_energy_with_fermi_level_at_valence_band_top_eV": {"+1": -0.56, "-1": 3.91}, "formation_energy_with_fermi_level_in_mid_gap_eV": 1.21, "growth_for_these_energies": {"favours_the_defect": "most", "chemical_potentials_from_elements_at_0_K_eV": {"H": -0.71}, "in_equilibrium_with": ["H₂ gas at 1000 K and 1 bar"]}}, "ground_state": {"method": "r²SCAN", "program": "our DFT code", "energy_above_hull_meV_per_atom": 0, "magnetic_order": "none"}, "notes_on_the_results": {"notes": ["Aligned by the mean electrostatic potential, HSE06's valence-band top lies 0.43 eV below r²SCAN's, and its conduction-band bottom 0.13 eV above r²SCAN's, whose gap is 2.97 eV with the supercell's settings. Unless it is said below, a deep level stays put while those edges move, so its depth changes by that edge's shift.", "The level (+1/−1) takes more than one electron at once (negative U), and there the charge 0 lies 1.24 eV higher by a hydrogen-like estimate.", "At a charge of +1, it has 1 S at 1.36 Å. At a charge of −1, it has 2 Si at 1.57 to 2.14 Å and 1 Y at 2.41 Å.", "H₂ is taken as no richer than at 1000 K and 1 bar, and all else is at 0 K. Steam and hydrogen's other gaseous compounds are counted only as solids at 0 K, so in a crystal that hydrogen reduces easily the true formation energy is higher. With the Fermi level less than 0.56 eV above the valence-band top its energy is below zero, so it would form until it had pushed the Fermi level back."]}, "run_times": {"this_property": ["Our DFT code, r²SCAN single point (64 atoms, 16 k-points): 24 s on 4 vCPUs (Intel Xeon 6975P-C).", "Our DFT code, HSE06 single point with band energies (64 atoms, 16 k-points, bands at 1 k-point): 4.5 min on 32 vCPUs (AMD EPYC).", "Our DFT code, r²SCAN single point with band energies (64 atoms, 3×3×3 k-mesh, bands at 4 k-points): 14 s on 16 vCPUs (AMD EPYC).", "Our DFT code, r²SCAN DFPT Γ-point phonons, permittivity and Born charges with their ground state (64 atoms, 16 k-points, further k-points of its own for the field's response): 3.7 min on 16 vCPUs (AMD EPYC).", "pydefect, finite-size charge corrections, 14 runs: 2 to 3 s each on 4 vCPUs (AMD EPYC), summing to 32 s.", "Its runs, timed or not, include those on the perfect crystal, and any on an element, but not those behind its hull of competing phases."]}}